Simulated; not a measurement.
{"formula": "PtAu4", "space_group": "Cmmm", "property": "orbital make-up of the electronic states", "method": {"name": "r²SCAN, with Löwdin's projections of the states", "program": "our DFT code", "known_error": "In our tests on 61 crystals, our DFT code and VASP agreed within 0.05 eV on a centre and 1 point on a share nine times in ten, but another choice of orbitals often changes a share by 10 to 60% of itself, and typically moves a centre by 0.1 eV, or by 0.3 for an early metal's d and 0.7 for a metal's p."}, "notes": ["Our DFT code projects the states on free atoms' orbitals, made orthogonal by Löwdin's method, and our own script averages over energy, so counts and shares are approximate.", "A shell's centre is the mean energy of the middle 80% of its filled states, over all its element's atoms, and its marks are the means around their 10% and 90% points. Its count includes its share of the bonds, so a formally empty shell has one too.", "Energies are from the Fermi level, and states are counted down to −12 eV. A shell may have gaps between its marks, so its centre is a mean and needn't be a level. Weight in a distant band can pull a mark far out, and the centre too.", "Densities of states are of both spins, and are converged to about 5%, except beside narrow peaks and in dips. Those at the Fermi level are averaged over about 0.1 eV, so beside a steep edge they take in its tail.", "These states are calculated without spin–orbit coupling, which would split Au 5d and Pt 5d.", "The remaining notes are on the crystal's structure and ground state.", "Another structure of this formula, one from Alexandria in space group I4/m, lies 43 meV per atom below the crystal."], "caution": "Some of these results are doubtful; see the notes after them.", "values": {"filled_shells": {"Pt 5d": {"electrons_per_atom": 9.2, "centre_eV": -2.43, "lower_mark_eV": -5.5, "upper_mark_eV": -0.7}, "Au 5d": {"electrons_per_atom": 9.7, "centre_eV": -4.12, "lower_mark_eV": -6.1, "upper_mark_eV": -1.9}}, "states_at_the_fermi_level_per_eV_per_atom": 0.34, "mean_states_per_eV_per_atom_in_ranges_from_the_fermi_level": {"−1.5 to 0 eV": 0.87, "−0.3 to 0 eV": 0.37, "0 to 0.3 eV": 0.34, "0 to 1.5 eV": 0.29}, "shares_at_the_fermi_level_percent": {"Pt 5d": 32, "Au 5d": 24, "the rest": 44}, "states_at_the_fermi_level_per_eV_per_atom_of_its_element": {"Pt 5d": 0.55, "Au 5d": 0.1}}, "structure": {"cell": {"a": 4.017, "b": 15.483, "c": 2.819}, "sites": [["Pt", "2a", 0, 0, 0], ["Au", "4i", 0, 0.1895, 0], ["Au", "4j", 0, 0.4051, 0.5]], "relaxed_in": "r²SCAN", "starting_structure": "a calculated one from the Alexandria database"}, "ground_state": {"method": "r²SCAN", "program": "our DFT code", "energy_above_hull_meV_per_atom": 66, "magnetic_order": "none"}, "notes_on_the_results": {"notes": ["Within 1.5 eV of the Fermi level the density of states, per eV and atom and averaged over about 0.1 eV, is highest (1.29) at −1.05 eV. Within 1.5 eV of the Fermi level it is lowest (0.26) at +1.15 eV.", "The rest of the states lies in shells that aren't named, such as most elements' outer s, or in no orbital, as between the atoms. At the Fermi level it is so large that the named shells are a poor description. Most metals' empty p shells aren't projected on, so their neighbours' counts and shares take in part of that weight."]}, "run_times": {"this_property": ["Our DFT code, r²SCAN single point with density of states (5 atoms, 1,053 k-points, 6,647-point k-mesh for the density of states): 39 s on 16 vCPUs (Intel Xeon)."]}}